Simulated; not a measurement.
{"formula": "LaSb", "space_group": "Fm-3m", "property": "electron–phonon coupling and superconductivity", "method": {"name": "An attempt at harmonic phonons and their coupling to the electrons by linear response in r²SCAN, without spin–orbit coupling, and then at the isotropic Eliashberg equations, with an assumed μ* of 0.13, the conventional value (arXiv:cond-mat/9604124), which we take at the phonons' root mean square energy", "program": "dft"}, "notes": ["The second relaxation and the linear response have no dispersion forces."], "caution": "Some of these results are doubtful; see the notes after them.", "structure": {"cell": {"a": 6.532}, "sites": [["La", "4a", 0, 0, 0], ["Sb", "4b", 0.5, 0.5, 0.5]], "relaxed_in": "r²SCAN+rVV10", "starting_structure": "a measured one from the Crystallography Open Database"}, "values": {"electron_phonon_coupling_lambda": null, "superconducting_temperature_K": null}, "ground_state": {"method": "r²SCAN+rVV10", "program": "dft", "energy_above_hull_meV_per_atom": 0, "magnetic_order": "none"}, "notes_on_the_results": {"notes": ["No value is given. It is a semimetal or a poor metal, with a plasma energy of 0.7 eV in r²SCAN, whose few carriers depend too much on the functional and the mesh.", "The run's numbers follow all the same. They may be far off.", "The DFT code relaxed the crystal again in r²SCAN, where its volume is 1.4% larger. Linear response gave its harmonic phonons and their coupling to the electrons, on a mesh that stands for a supercell 14 Å wide. The electrons' smearing of 0.4 eV, with which the phonons were calculated, can hide a weak charge-density wave. For the sums over the Fermi surface, the phonons and their coupling were interpolated onto a much denser mesh.", "Coupling: λ = 0.04, with 0.06 states per eV per atom at r²SCAN's Fermi level. The density of states is averaged over much less than 0.1 eV, and a mean over that range differs from it. The phonons that couple have a logarithmic mean of 12.6 meV and a root mean square of 14.2 meV, so λ⟨ω²⟩ = 8 meV². That product goes inversely as the mass of the atoms that move, so it weighs light atoms most, and compares the strength of scattering only between crystals of like masses. The highest phonon is 20.1 meV.", "Phonons under 15.5 meV give half of λ. By wavevector, the 1% of the zone that couples most strongly gives half. The three lowest of the 6 branches give 23%. By the atoms that move, La gives 0.02 and Sb gives 0.02.", "Transition: the isotropic Eliashberg equations give none down to 0.1 K with an assumed repulsion of μ* = 0.13, or even 0.10.", "The coupling makes the electrons 1 + λ = 1.04 times as heavy, and with that their heat capacity over the temperature is γ = 0.30 mJ/(mol K²) per formula unit. The bands alone give a plasma energy of E = 0.7 eV and a Fermi speed of v = 0.35 × 10⁶ m/s, in the mean over directions. With no isotropic transition, no gap, penetration depth or coherence length is given.", "With an eighth of the points on the mesh for the Fermi surface, λ comes out 22% lower. That is usually mostly the coarser mesh's own error, and no error bar. The density of states on the mesh for the Fermi surface is 9% below the converged one, so λ is probably about as much too low. The figure that is given for the states at the Fermi level is the converged one, and not the mesh's. The phonons' own mesh wasn't refined. The phonons were calculated directly at none of the wavevectors that would double the primitive cell, so an instability there could be missed. Correcting the interpolated phonons on a finer mesh of k-points moves λ by 20%, so it is rougher than usual.", "The remaining notes are on the crystal's structure and ground state.", "Spin–orbit coupling takes the ground state's density of states at the Fermi level from 0.07 to 0.10 per eV per atom."], "on_the_method": {"known_error": "In our tests on 39 superconductors it gave 0.3 to 5.5 times the measured transition temperature, and typically 1.3 times, on 20 its λ was typically 1.5 times the value inferred from experiment, and a few metals that hardly superconduct, or don't, got transitions of up to 12 K. Those runs had passed the checks that this one failed."}}, "run_times": {"this_property": ["r²SCAN single point (2 atoms, 5×5×5 k-mesh): 4 s on 4 vCPUs (AMD EPYC).", "r²SCAN relaxation, 2 runs (2 atoms): 6 s (11×11×11 k-mesh, 4 steps) and 9 s (14×14×14 k-mesh, 2 steps) on 4 vCPUs (AMD EPYC).", "r²SCAN DFPT electron–phonon coupling with its ground state, Boltzmann resistivity and Eliashberg equations (2 atoms, 9×9×9 k-mesh, 3×3×3 q-mesh, 26×26×26 fine k- and q-mesh): 3.8 min on 16 vCPUs (AMD EPYC).", "Together these used 62 vCPU-minutes."]}}